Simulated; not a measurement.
{"material": "amorphous Ti₀.₇Al₀.₃O₁.₈₅ on SiGe₃", "family": "amorphous insulators on silicon, germanium and other cubic channels", "design": {"channel": "SiGe3", "host": "Ti", "guest": "Al", "share": 0.3, "nitrogen": 0}, "what": "one periodic stack of amorphous Ti₀.₇Al₀.₃O₁.₈₅ and SiGe₃(001), with two interfaces", "formula": "Al14Ti32Ge64O101Si24", "method": "A stack is periodic, with two abrupt interfaces on SiGe₃(001), and has no native oxide, interlayer, hydrogen or fixed charge. The insulator has just enough extra anions to take the electrons of the faces' cut bonds. The channel is an unstrained, ordered cell of eight atoms, and not a random alloy. The insulator was melted and quenched between the faces by the learned potential PET-MAD, with every mass set to 25 u, under restraints that keep the channel whole, its back bonds free of anions, the anions apart and the film unpolarised. Then r²SCAN relaxed it for up to about eight steps at one k-point, with the channel's inner planes held, and lined up the two sides by the potentials at their atoms. The insulator's edges are medians over 6 cells of the glass alone, which PET-MAD quenched and r²SCAN relaxed. They are from PBE0 with 1/ε∞ of exact exchange, in one snapshot of PET-MAD's zero-point and 300 K vibrations. The channel's edges are HSE06's at r²SCAN's lattice, with the valence edge raised as spin–orbit coupling raises r²SCAN's. The code is our DFT code, but for the channel's lattice and spin–orbit shift and the glass's ε∞, which are VASP's.", "check_against_measurements": {"summary": "This method failed its check, against internal photoemission from one group on 12 channels and photoemission from seven groups on silicon. Between channels, a change in the insulator's conduction edge over the channel's valence edge was 0.68 eV off (root mean square), where 0.5 was allowed and predicting no change gives 0.70. A change of insulator was 0.69 eV off for electrons, against 0.64, and 0.87 for holes, against 0.92. Without silica, both were about twice as far off as predicting no change. Against internal photoemission, the conduction edges of insulators other than silica lay 0.5 eV too low on silicon, on average, and 0.5 eV too high on germanium. Barriers for holes were 0.7 eV too high on average, and Al₂O₃'s and HfO₂'s on silicon 0.9 to 2.3 eV too high. Nine of the alloy channels weren't compared, SiGe among them. The channel's gap, which the barrier for electrons subtracts, is unchecked, as are the density, the permittivity and the bonds.", "properties": {}}, "caveats": ["The potential feels no long-range field, and it sets where the ions near the interface end up, and so the interface's dipole. Melting eight pairs again in r²SCAN moved their mean barriers by up to 0.7 eV, and the standard errors leave that out.", "A stack has a gap if r²SCAN gives it over 0.3 eV at its one k-point. The others are averaged in, and the mean is unsound if they are the majority.", "By our own rule, a cell is partly crystallised if its cations' strongest Bragg peak is over half a perfect crystal's. Glassy ones have 0.15 to 0.4 of it, and some lie between.", "The hybrid's gaps of these glasses can miss those of real films by about 2 eV either way. Silica's is 9.9 eV against a measured 8.9 (Afanas'ev and Stesmans, 2000)."], "this_stack": {"electron_barrier_ev": 0.753, "hole_barrier_ev": 3.72, "r2scan_gap_at_one_k_point_ev": 0.661}, "mean_of_all_stacks": {"electron_barrier_ev": 0.985, "hole_barrier_ev": 3.488, "percent_with_a_gap": 90.0}, "partly_crystallised": false, "strongest_bragg_peak_of_the_cations": 0.212, "mean_atom_of_the_channel_faces": {"bonds_to_insulator_anions": 2.0, "bonds_to_insulator_cations": 0.062, "bonds_along_the_face": 0.0, "share_with_under_four_bonds": 0.0}, "largest_force_left_ev_angstrom": 0.1, "quench_ps": 14.1, "structure_from_learned_potential": {"lattice_angstrom": [[11.229, 0.0, 0.0], [0.0, 11.229, 0.0], [0.0, 0.0, 33.015]], "sites_fractional": [["Ge", 0.0097, 0.9823, 0.4156], ["Ge", 0.2418, 0.2737, 0.4302], ["Ge", 0.9803, 0.496, 0.4213], ["Ge", 0.2482, 0.7677, 0.4249], ["Ge", 0.4829, 0.9703, 0.4242], ["Ge", 0.7776, 0.2814, 0.4225], ["Ge", 0.4902, 0.4542, 0.4314], ["Ge", 0.7918, 0.7754, 0.4264], ["Ge", 0.3634, 0.1234, 0.3879], ["Ge", 0.3758, 0.613, 0.3907], ["Ge", 0.8777, 0.1263, 0.3828], ["Ge", 0.8648, 0.625, 0.3785], ["Si", 0.1244, 0.384, 0.3817], ["Si", 0.1337, 0.8689, 0.3731], ["Si", 0.6268, 0.3736, 0.3805], ["Si", 0.6348, 0.8751, 0.3845], ["Si", 0.2538, 0.0039, 0.3392], ["Si", 0.2525, 0.5019, 0.3419], ["Si", 0.7503, 0.0007, 0.3416], ["Si", 0.7431, 0.4983, 0.3389], ["Ge", 0.0039, 0.2529, 0.3407], ["Ge", 0.9981, 0.7459, 0.3379], ["Ge", 0.496, 0.2447, 0.3425], ["Ge", 0.5026, 0.7449, 0.3447], ["Ge", 0.1264, 0.1236, 0.2976], ["Ge", 0.3736, 0.3764, 0.2976], ["Ge", 0.1264, 0.6236, 0.2976], ["Ge", 0.3736, 0.8764, 0.2976], ["Ge", 0.6264, 0.1236, 0.2976], ["Ge", 0.8736, 0.3764, 0.2976], ["Ge", 0.6264, 0.6236, 0.2976], ["Ge", 0.8736, 0.8764, 0.2976], ["Ge", 0.0014, 0.9986, 0.2541], ["Ge", 0.2486, 0.2514, 0.2541], ["Ge", 0.0014, 0.4986, 0.2541], ["Ge", 0.2486, 0.7514, 0.2541], ["Ge", 0.5014, 0.9986, 0.2541], ["Ge", 0.7486, 0.2514, 0.2541], ["Ge", 0.5014, 0.4986, 0.2541], ["Ge", 0.7486, 0.7514, 0.2541], ["Ge", 0.3736, 0.1236, 0.2116], ["Ge", 0.3736, 0.6236, 0.2116], ["Ge", 0.8736, 0.1236, 0.2116], ["Ge", 0.8736, 0.6236, 0.2116], ["Si", 0.1264, 0.3764, 0.2116], ["Si", 0.1264, 0.8764, 0.2116], ["Si", 0.6264, 0.3764, 0.2116], ["Si", 0.6264, 0.8764, 0.2116], ["Si", 0.2486, 0.9986, 0.1701], ["Si", 0.2486, 0.4986, 0.1701], ["Si", 0.7486, 0.9986, 0.1701], ["Si", 0.7486, 0.4986, 0.1701], ["Ge", 0.0014, 0.2514, 0.1701], ["Ge", 0.0014, 0.7514, 0.1701], ["Ge", 0.5014, 0.2514, 0.1701], ["Ge", 0.5014, 0.7514, 0.1701], ["Ge", 0.1264, 0.1236, 0.1275], ["Ge", 0.3736, 0.3764, 0.1275], ["Ge", 0.1264, 0.6236, 0.1275], ["Ge", 0.3736, 0.8764, 0.1275], ["Ge", 0.6264, 0.1236, 0.1275], ["Ge", 0.8736, 0.3764, 0.1275], ["Ge", 0.6264, 0.6236, 0.1275], ["Ge", 0.8736, 0.8764, 0.1275], ["Ge", 0.0031, 0.9918, 0.0825], ["Ge", 0.2546, 0.2484, 0.0816], ["Ge", 0.0042, 0.4934, 0.0849], ["Ge", 0.2527, 0.7484, 0.0811], ["Ge", 0.495, 0.0009, 0.0831], ["Ge", 0.7505, 0.253, 0.0846], ["Ge", 0.4972, 0.4981, 0.0836], ["Ge", 0.7487, 0.7559, 0.0849], ["Ge", 0.3732, 0.1175, 0.0349], ["Ge", 0.3713, 0.6125, 0.0372], ["Ge", 0.8699, 0.1196, 0.0439], ["Ge", 0.875, 0.6223, 0.0466], ["Si", 0.1282, 0.3739, 0.0411], ["Si", 0.1277, 0.8683, 0.0368], ["Si", 0.6281, 0.3797, 0.0431], ["Si", 0.6218, 0.8779, 0.0432], ["Si", 0.2224, 0.0105, 0.9935], ["Si", 0.2296, 0.5018, 0.995], ["Si", 0.7284, 0.0161, 0.0038], ["Si", 0.7394, 0.5203, 0.0055], ["Ge", 0.015, 0.2257, 0.003], ["Ge", 0.0209, 0.7053, 0.9994], ["Ge", 0.537, 0.2317, 0.9981], ["Ge", 0.5266, 0.7266, 0.9999], ["Ti", 0.5132, 0.0736, 0.6053], ["O", 0.8374, 0.3777, 0.832], ["O", 0.9404, 0.0869, 0.6109], ["Al", 0.9407, 0.0789, 0.6646], ["O", 0.3655, 0.3643, 0.4433], ["O", 0.0176, 0.2963, 0.7808], ["O", 0.9314, 0.2209, 0.527], ["O", 0.5367, 0.9689, 0.5549], ["O", 0.9461, 0.6503, 0.5379], ["O", 0.7865, 0.8508, 0.6809], ["Ti", 0.2529, 0.0609, 0.9004], ["O", 0.4382, 0.5443, 0.814], ["Ti", 0.6692, 0.961, 0.6786], ["Ti", 0.6918, 0.9408, 0.5723], ["Ti", 0.2212, 0.1288, 0.5852], ["O", 0.5996, 0.5172, 0.9086], ["Ti", 0.8687, 0.7324, 0.7061], ["O", 0.1285, 0.4533, 0.7278], ["O", 0.3065, 0.1975, 0.9198], ["O", 0.6423, 0.1174, 0.9834], ["Ti", 0.0843, 0.0353, 0.7323], ["O", 0.0865, 0.8985, 0.8316], ["O", 0.962, 0.9113, 0.9104], ["O", 0.831, 0.5772, 0.6165], ["O", 0.1552, 0.9704, 0.6002], ["O", 0.2894, 0.6524, 0.7337], ["O", 0.8204, 0.4469, 0.9758], ["O", 0.5209, 0.9351, 0.7087], ["O", 0.1576, 0.2632, 0.4741], ["O", 0.0277, 0.871, 0.5234], ["O", 0.7398, 0.7725, 0.9086], ["O", 0.7983, 0.9303, 0.9737], ["O", 0.1074, 0.083, 0.8827], ["O", 0.0303, 0.596, 0.4592], ["Ti", 0.4588, 0.3285, 0.743], ["Al", 0.8671, 0.5349, 0.8239], ["O", 0.6981, 0.9958, 0.7509], ["O", 0.2449, 0.0213, 0.7039], ["O", 0.2476, 0.7067, 0.812], ["O", 0.225, 0.0393, 0.7804], ["O", 0.314, 0.3818, 0.7683], ["O", 0.8706, 0.7886, 0.7558], ["O", 0.6626, 0.1204, 0.5906], ["O", 0.9222, 0.3181, 0.604], ["O", 0.3922, 0.8419, 0.781], ["O", 0.5442, 0.9941, 0.4711], ["Ti", 0.549, 0.8785, 0.766], ["O", 0.884, 0.3848, 0.4422], ["O", 0.5071, 0.7539, 0.9484], ["O", 0.1633, 0.1932, 0.6303], ["Ti", 0.0531, 0.4979, 0.6837], ["Al", 0.8519, 0.8404, 0.9366], ["O", 0.2112, 0.4509, 0.8328], ["Al", 0.086, 0.3191, 0.6093], ["O", 0.2563, 0.9688, 0.9483], ["O", 0.3929, 0.2113, 0.711], ["O", 0.1016, 0.6761, 0.8831], ["Ti", 0.1997, 0.9408, 0.6545], ["Ti", 0.7344, 0.7475, 0.8467], ["O", 0.8644, 0.6386, 0.8642], ["Al", 0.1707, 0.7365, 0.7126], ["O", 0.3163, 0.9911, 0.5093], ["Ti", 0.3895, 0.6721, 0.774], ["Ti", 0.3631, 0.362, 0.8221], ["O", 0.543, 0.4698, 0.7352], ["O", 0.8491, 0.8805, 0.8367], ["O", 0.4272, 0.3963, 0.8794], ["Ti", 0.9782, 0.9905, 0.8662], ["O", 0.3738, 0.8591, 0.434], ["Al", 0.6093, 0.3556, 0.9075], ["Ti", 0.3524, 0.0853, 0.8108], ["O", 0.7547, 0.6217, 0.7103], ["O", 0.2232, 0.7921, 0.6663], ["O", 0.5698, 0.4411, 0.4774], ["O", 0.5525, 0.1186, 0.6614], ["O", 0.7802, 0.4292, 0.7565], ["Al", 0.6697, 0.2142, 0.6783], ["O", 0.1086, 0.029, 0.4543], ["Ti", 0.1669, 0.9477, 0.4979], ["Al", 0.367, 0.3362, 0.9263], ["O", 0.3852, 0.1454, 0.5804], ["O", 0.9393, 0.7122, 0.9511], ["O", 0.0142, 0.1548, 0.7059], ["Ti", 0.8279, 0.422, 0.6351], ["O", 0.5136, 0.3071, 0.949], ["O", 0.5805, 0.6981, 0.8668], ["O", 0.7033, 0.2242, 0.4644], ["Ti", 0.7661, 0.2355, 0.8599], ["O", 0.622, 0.2328, 0.7285], ["O", 0.1521, 0.2834, 0.5619], ["Ti", 0.6166, 0.2991, 0.5039], ["O", 0.8598, 0.1087, 0.8674], ["Ti", 0.4769, 0.5669, 0.8679], ["O", 0.5003, 0.1979, 0.512], ["Al", 0.6266, 0.1367, 0.7708], ["Ti", 0.993, 0.9619, 0.5731], ["Ti", 0.8306, 0.1963, 0.5668], ["O", 0.6577, 0.6241, 0.9821], ["O", 0.7322, 0.7839, 0.5662], ["O", 0.7358, 0.6104, 0.8047], ["O", 0.1322, 0.8454, 0.7491], ["Ti", 0.4048, 0.0588, 0.6921], ["O", 0.1148, 0.0756, 0.5377], ["O", 0.6996, 0.3394, 0.6497], ["Al", 0.4642, 0.0444, 0.5131], ["O", 0.8302, 0.013, 0.5519], ["Al", 0.9715, 0.6234, 0.9049], ["O", 0.6604, 0.8418, 0.8047], ["O", 0.1658, 0.79, 0.4712], ["O", 0.6103, 0.241, 0.8689], ["O", 0.0379, 0.9548, 0.6795], ["Al", 0.6223, 0.6747, 0.9237], ["O", 0.7808, 0.0962, 0.6758], ["O", 0.923, 0.8656, 0.4387], ["O", 0.9712, 0.2565, 0.9545], ["O", 0.7202, 0.3028, 0.5476], ["O", 0.1238, 0.1134, 0.9934], ["O", 0.2918, 0.4331, 0.9582], ["O", 0.7516, 0.189, 0.7987], ["Ti", 0.6671, 0.5617, 0.752], ["O", 0.6282, 0.926, 0.6266], ["O", 0.8133, 0.7128, 0.4751], ["O", 0.1143, 0.449, 0.6367], ["O", 0.5478, 0.703, 0.7547], ["O", 0.3646, 0.0054, 0.6411], ["Ti", 0.853, 0.3103, 0.7805], ["O", 0.2989, 0.2209, 0.8348], ["O", 0.9798, 0.4745, 0.9101], ["O", 0.3278, 0.9884, 0.853], ["Al", 0.0848, 0.2226, 0.5178], ["O", 0.1322, 0.6023, 0.9817], ["O", 0.9096, 0.4275, 0.6821], ["Ti", 0.8266, 0.9239, 0.7824], ["Ti", 0.1154, 0.4233, 0.7823], ["O", 0.9541, 0.0136, 0.7685], ["Ti", 0.8629, 0.7012, 0.5816], ["O", 0.7672, 0.3278, 0.9093], ["O", 0.9491, 0.8294, 0.6006], ["Ti", 0.9754, 0.7239, 0.4902], ["O", 0.3425, 0.6233, 0.8876], ["O", 0.0064, 0.5313, 0.7988], ["O", 0.0302, 0.6663, 0.6963], ["Ti", 0.2021, 0.8717, 0.799], ["Al", 0.8939, 0.3767, 0.936], ["O", 0.5018, 0.0453, 0.7852], ["Ti", 0.2115, 0.6086, 0.8548], ["O", 0.4952, 0.2755, 0.7937]]}, "structure_after_r2scan": {"lattice_angstrom": [[11.229, 0.0, 0.0], [0.0, 11.229, 0.0], [0.0, 0.0, 33.015]], "sites_fractional": [["Ge", 0.0007, 0.982, 0.4142], ["Ge", 0.2382, 0.2757, 0.4282], ["Ge", 0.9744, 0.4971, 0.4213], ["Ge", 0.2476, 0.775, 0.4243], ["Ge", 0.4783, 0.9732, 0.4237], ["Ge", 0.7706, 0.2845, 0.4228], ["Ge", 0.4818, 0.4576, 0.4299], ["Ge", 0.7825, 0.7773, 0.4235], ["Ge", 0.3585, 0.1237, 0.3878], ["Ge", 0.3687, 0.6157, 0.3909], ["Ge", 0.8711, 0.1286, 0.3836], ["Ge", 0.8618, 0.6258, 0.3781], ["Si", 0.1207, 0.3869, 0.3818], ["Si", 0.1307, 0.8725, 0.3733], ["Si", 0.6225, 0.377, 0.3805], ["Si", 0.6285, 0.8802, 0.3835], ["Si", 0.2527, 0.0039, 0.3385], ["Si", 0.2505, 0.5018, 0.3414], ["Si", 0.7494, 0.0013, 0.3407], ["Si", 0.7419, 0.4978, 0.3383], ["Ge", 0.0017, 0.2525, 0.3409], ["Ge", 0.9979, 0.7458, 0.3377], ["Ge", 0.4949, 0.2444, 0.3422], ["Ge", 0.5001, 0.7448, 0.3442], ["Ge", 0.1264, 0.1236, 0.2976], ["Ge", 0.3736, 0.3764, 0.2976], ["Ge", 0.1264, 0.6236, 0.2976], ["Ge", 0.3736, 0.8764, 0.2976], ["Ge", 0.6264, 0.1236, 0.2976], ["Ge", 0.8736, 0.3764, 0.2976], ["Ge", 0.6264, 0.6236, 0.2976], ["Ge", 0.8736, 0.8764, 0.2976], ["Ge", 0.0014, 0.9986, 0.2541], ["Ge", 0.2486, 0.2514, 0.2541], ["Ge", 0.0014, 0.4986, 0.2541], ["Ge", 0.2486, 0.7514, 0.2541], ["Ge", 0.5014, 0.9986, 0.2541], ["Ge", 0.7486, 0.2514, 0.2541], ["Ge", 0.5014, 0.4986, 0.2541], ["Ge", 0.7486, 0.7514, 0.2541], ["Ge", 0.3736, 0.1236, 0.2116], ["Ge", 0.3736, 0.6236, 0.2116], ["Ge", 0.8736, 0.1236, 0.2116], ["Ge", 0.8736, 0.6236, 0.2116], ["Si", 0.1264, 0.3764, 0.2116], ["Si", 0.1264, 0.8764, 0.2116], ["Si", 0.6264, 0.3764, 0.2116], ["Si", 0.6264, 0.8764, 0.2116], ["Si", 0.2486, 0.9986, 0.1701], ["Si", 0.2486, 0.4986, 0.1701], ["Si", 0.7486, 0.9986, 0.1701], ["Si", 0.7486, 0.4986, 0.1701], ["Ge", 0.0014, 0.2514, 0.1701], ["Ge", 0.0014, 0.7514, 0.1701], ["Ge", 0.5014, 0.2514, 0.1701], ["Ge", 0.5014, 0.7514, 0.1701], ["Ge", 0.1264, 0.1236, 0.1275], ["Ge", 0.3736, 0.3764, 0.1275], ["Ge", 0.1264, 0.6236, 0.1275], ["Ge", 0.3736, 0.8764, 0.1275], ["Ge", 0.6264, 0.1236, 0.1275], ["Ge", 0.8736, 0.3764, 0.1275], ["Ge", 0.6264, 0.6236, 0.1275], ["Ge", 0.8736, 0.8764, 0.1275], ["Ge", 0.0033, 0.9923, 0.083], ["Ge", 0.2551, 0.2493, 0.0824], ["Ge", 0.0048, 0.4942, 0.0852], ["Ge", 0.253, 0.7487, 0.0821], ["Ge", 0.4968, 0.0005, 0.0835], ["Ge", 0.7513, 0.2522, 0.085], ["Ge", 0.4986, 0.4977, 0.0841], ["Ge", 0.7498, 0.7551, 0.085], ["Ge", 0.3762, 0.1215, 0.0357], ["Ge", 0.375, 0.6173, 0.0383], ["Ge", 0.8725, 0.1216, 0.0436], ["Ge", 0.8771, 0.6235, 0.0458], ["Si", 0.131, 0.3763, 0.0415], ["Si", 0.1304, 0.8708, 0.0376], ["Si", 0.6315, 0.3818, 0.0433], ["Si", 0.6252, 0.8798, 0.0431], ["Si", 0.2263, 0.016, 0.9962], ["Si", 0.2335, 0.5091, 0.9975], ["Si", 0.7301, 0.0189, 0.0038], ["Si", 0.7408, 0.522, 0.005], ["Ge", 0.0191, 0.2292, 0.004], ["Ge", 0.0237, 0.7107, 0.9997], ["Ge", 0.5398, 0.2355, 0.9989], ["Ge", 0.5283, 0.7314, 0.0001], ["Ti", 0.4929, 0.0823, 0.6039], ["O", 0.8415, 0.3842, 0.8291], ["O", 0.9175, 0.0988, 0.6066], ["Al", 0.912, 0.0899, 0.6593], ["O", 0.3649, 0.3591, 0.4429], ["O", 0.0199, 0.3044, 0.7759], ["O", 0.9148, 0.229, 0.5237], ["O", 0.5141, 0.9779, 0.5543], ["O", 0.923, 0.6611, 0.5372], ["O", 0.7676, 0.8534, 0.679], ["Ti", 0.2617, 0.0745, 0.9053], ["O", 0.4287, 0.5591, 0.814], ["Ti", 0.6505, 0.9639, 0.6771], ["Ti", 0.6712, 0.951, 0.57], ["Ti", 0.1977, 0.1401, 0.5821], ["O", 0.5989, 0.5179, 0.9082], ["Ti", 0.8555, 0.7361, 0.7032], ["O", 0.1238, 0.4605, 0.7213], ["O", 0.3075, 0.212, 0.9252], ["O", 0.6437, 0.1215, 0.9839], ["Ti", 0.0544, 0.0495, 0.724], ["O", 0.0955, 0.9203, 0.8294], ["O", 0.9617, 0.9171, 0.9084], ["O", 0.8107, 0.5873, 0.6155], ["O", 0.1346, 0.981, 0.599], ["O", 0.2812, 0.6656, 0.7325], ["O", 0.8124, 0.4516, 0.9718], ["O", 0.5057, 0.9521, 0.7101], ["O", 0.1503, 0.2664, 0.4718], ["O", 0.013, 0.8767, 0.522], ["O", 0.7439, 0.7719, 0.9084], ["O", 0.7972, 0.9358, 0.9721], ["O", 0.1134, 0.0897, 0.8863], ["O", 0.017, 0.5998, 0.4603], ["Ti", 0.4397, 0.3342, 0.7473], ["Al", 0.8663, 0.5416, 0.8207], ["O", 0.6985, 0.9913, 0.7491], ["O", 0.2171, 0.0442, 0.7016], ["O", 0.2416, 0.7211, 0.8095], ["O", 0.2642, 0.0432, 0.7842], ["O", 0.2975, 0.3952, 0.7687], ["O", 0.867, 0.7905, 0.7531], ["O", 0.6429, 0.1274, 0.5897], ["O", 0.9037, 0.33, 0.6014], ["O", 0.394, 0.8472, 0.7826], ["O", 0.5371, 0.0036, 0.4709], ["Ti", 0.5495, 0.8851, 0.768], ["O", 0.8796, 0.3853, 0.4426], ["O", 0.5093, 0.7549, 0.9483], ["O", 0.1413, 0.2067, 0.6272], ["Ti", 0.0428, 0.5098, 0.6788], ["Al", 0.855, 0.8457, 0.936], ["O", 0.1945, 0.4714, 0.8311], ["Al", 0.0664, 0.3321, 0.605], ["O", 0.2677, 0.9759, 0.9512], ["O", 0.3761, 0.2197, 0.7139], ["O", 0.0978, 0.6896, 0.8806], ["Ti", 0.1853, 0.9538, 0.652], ["Ti", 0.7369, 0.7493, 0.8475], ["O", 0.8657, 0.6373, 0.8629], ["Al", 0.1599, 0.7468, 0.7115], ["O", 0.3015, 0.0053, 0.5069], ["Ti", 0.3849, 0.6798, 0.7728], ["Ti", 0.3358, 0.3701, 0.8264], ["O", 0.5324, 0.4715, 0.7402], ["O", 0.8538, 0.8765, 0.8352], ["O", 0.4088, 0.4081, 0.879], ["Ti", 0.9902, 0.0031, 0.8662], ["O", 0.3792, 0.8542, 0.4354], ["Al", 0.6259, 0.3606, 0.9098], ["Ti", 0.3726, 0.1097, 0.8166], ["O", 0.7427, 0.6261, 0.709], ["O", 0.2053, 0.8056, 0.6649], ["O", 0.5592, 0.4499, 0.4768], ["O", 0.525, 0.1333, 0.6598], ["O", 0.7725, 0.4342, 0.7546], ["Al", 0.6466, 0.2222, 0.6773], ["O", 0.094, 0.0344, 0.4539], ["Ti", 0.1546, 0.9518, 0.496], ["Al", 0.3732, 0.349, 0.9284], ["O", 0.3617, 0.1528, 0.5814], ["O", 0.9434, 0.7181, 0.9505], ["O", 0.9764, 0.1702, 0.7009], ["Ti", 0.8102, 0.4312, 0.6333], ["O", 0.5217, 0.313, 0.9486], ["O", 0.583, 0.6991, 0.8672], ["O", 0.693, 0.2325, 0.4655], ["Ti", 0.7709, 0.2438, 0.8571], ["O", 0.6078, 0.2324, 0.7288], ["O", 0.1316, 0.2918, 0.5582], ["Ti", 0.6029, 0.309, 0.503], ["O", 0.8653, 0.1156, 0.8628], ["Ti", 0.4728, 0.5735, 0.8675], ["O", 0.4872, 0.2069, 0.5129], ["Al", 0.6366, 0.1311, 0.7676], ["Ti", 0.9726, 0.968, 0.5689], ["Ti", 0.8145, 0.2052, 0.5635], ["O", 0.6581, 0.6268, 0.9824], ["O", 0.7061, 0.7932, 0.5649], ["O", 0.7326, 0.6148, 0.8035], ["O", 0.1283, 0.8632, 0.7458], ["Ti", 0.3872, 0.0703, 0.6931], ["O", 0.0952, 0.0824, 0.5356], ["O", 0.6838, 0.3482, 0.6501], ["Al", 0.4502, 0.0545, 0.5108], ["O", 0.809, 0.0192, 0.5484], ["Al", 0.9738, 0.6292, 0.9043], ["O", 0.6604, 0.8457, 0.806], ["O", 0.1615, 0.7981, 0.4702], ["O", 0.6153, 0.2586, 0.8677], ["O", 0.0109, 0.9679, 0.6761], ["Al", 0.6244, 0.6747, 0.9243], ["O", 0.7545, 0.1006, 0.6723], ["O", 0.9169, 0.8628, 0.4378], ["O", 0.9746, 0.2615, 0.9556], ["O", 0.7042, 0.3139, 0.5479], ["O", 0.1238, 0.1143, 0.9928], ["O", 0.3014, 0.4461, 0.9607], ["O", 0.7544, 0.1971, 0.7952], ["Ti", 0.6595, 0.5665, 0.7522], ["O", 0.6056, 0.9348, 0.6257], ["O", 0.7975, 0.7179, 0.4733], ["O", 0.0993, 0.4632, 0.6311], ["O", 0.5449, 0.7111, 0.7539], ["O", 0.3476, 0.0081, 0.6424], ["Ti", 0.8544, 0.3191, 0.7771], ["O", 0.2723, 0.2336, 0.8376], ["O", 0.9903, 0.4822, 0.9116], ["O", 0.361, 0.0253, 0.8625], ["Al", 0.0683, 0.2279, 0.5136], ["O", 0.1347, 0.6073, 0.983], ["O", 0.8992, 0.4394, 0.6788], ["Ti", 0.8278, 0.9221, 0.7822], ["Ti", 0.112, 0.4359, 0.7765], ["O", 0.9477, 0.0207, 0.7666], ["Ti", 0.8385, 0.711, 0.5797], ["O", 0.7814, 0.3302, 0.9069], ["O", 0.9266, 0.839, 0.5982], ["Ti", 0.9572, 0.7286, 0.4878], ["O", 0.3425, 0.6399, 0.8869], ["O", 0.996, 0.5398, 0.791], ["O", 0.0197, 0.676, 0.6945], ["Ti", 0.2055, 0.8874, 0.7943], ["Al", 0.9031, 0.3825, 0.936], ["O", 0.5176, 0.0508, 0.7901], ["Ti", 0.2121, 0.6262, 0.8535], ["O", 0.463, 0.2741, 0.7983]]}, "definitions": "The barrier for holes is the channel's valence edge less the insulator's, and that for electrons is the insulator's conduction edge less the channel's. By our own rule, the glass's valence edge passes over one filled level for every 20 anions, which in oxides usually puts it 0.2 to 0.7 eV under the highest, and with nitrogen can put it further. Its conduction edge passes over up to as many empty levels that are spread over fewer than ten atoms.", "run_times": ["r²SCAN and HSE06 on the channel's crystal in our DFT code (8 atoms): 227 s on 16 vCPUs (AMD EPYC).", "melt, quench and vibrations of the glass with PET-MAD, 6 runs (114 atoms): 1,011 to 3,259 s each on 4 vCPUs (AMD EPYC, Intel Xeon).", "r²SCAN relaxation of the glass in our DFT code, 6 runs (114 atoms): 155 to 1,145 s each on 16 vCPUs (AMD EPYC, Intel Xeon).", "levels of the glass in our DFT code, once with HSE06 and twice with dielectric-dependent PBE0, 6 runs (114 atoms): 428 to 789 s each on 16 vCPUs (AMD EPYC, Intel Xeon).", "melt and quench of the insulator on the channel with PET-MAD, 10 runs (235 atoms): 754 to 1,261 s each on 16 vCPUs (Intel Xeon).", "r²SCAN relaxation of the stack in our DFT code, 10 runs (235 atoms): 223 to 607 s each on 16 vCPUs (Intel Xeon)."]}